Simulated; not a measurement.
{"formula": "MnPtGa", "space_group": "P-6m2", "property": "electric field gradients and quadrupole couplings", "method": {"name": "r²SCAN", "program": "dft", "known_error": "These runs use the DFT code's usual PAW data, as the ground state did."}, "notes": ["The gradients are for atoms at rest. Vzz is the tensor's principal value of largest size. A coupling is the size of eQVzz/h, for the isotope's tabulated quadrupole moment Q (Stone, IAEA, INDC(NDS)-0833, 2021).", "Spin–orbit coupling is left out, which can move the gradients at and beside Pt. In our tests it moved some heavy elements' by next to nothing, and Bi's in Bi₂Se₃ by over half.", "We haven't compared a gradient at Pt with measurement, so the known error doesn't cover it.", "The gradients are those of the magnetic state, whose order, uneven filling of the orbitals or slight distortion can give a site a gradient or an asymmetry that the structure's symmetry forbids. Where it makes a site's atoms differ, the largest is given. An NQR line leaves out the hyperfine field of that order, which would split it.", "The remaining notes are on the crystal's structure and ground state.", "r²SCAN can give a metal moments that are too large, or that the real one lacks, and can choose the wrong order.", "r²SCAN's large moments on Mn made several metals' volumes over 5% too large in our tests."], "caution": "Some of these results are doubtful; see the notes after them.", "values": {"sites": {"Mn": {"Vzz_1e21_V_per_m2": -0.05, "asymmetry": 0.0, "isotope": "55Mn", "quadrupole_coupling_size_MHz": 0.402, "highest_NQR_line_MHz": 0.121}, "Pt": {"Vzz_1e21_V_per_m2": 8.2, "asymmetry": 0.0, "Vzz_axis": "along c"}, "Ga": {"Vzz_1e21_V_per_m2": 14.4, "asymmetry": 0.0, "isotope": "69Ga", "quadrupole_coupling_size_MHz": 59.4, "highest_NQR_line_MHz": 29.7}}}, "structure": {"cell": {"a": 4.298, "c": 2.861}, "sites": [["Mn", "1a", 0, 0, 0], ["Pt", "1d", "1/3", "2/3", 0.5], ["Ga", "1f", "2/3", "1/3", 0.5]], "relaxed_in": "r²SCAN", "starting_structure": "a calculated one from the Alexandria database"}, "ground_state": {"method": "r²SCAN", "program": "dft", "energy_above_hull_meV_per_atom": 73, "magnetic_order": "ferromagnetic"}, "notes_on_the_results": {"notes": ["By Löwdin's projections in the DFT code, Pt's d orbitals hold 9.05 electrons, and dxy + dx²−y² − (dxz + dyz)/2 − dz² is −0.01, with z along the axis of Vzz. These counts move charge from anions to cations, so they compare only between sites with like neighbours, and to about 0.03 electron. A positive imbalance makes Vzz more positive, but uneven p orbitals, which aren't counted, often outweigh it.", "The gradient at Pt is what is left of large parts that cancel.", "At Mn and Ga, a coarser mesh of k-points may change the gradient by up to a quarter, or by 0.04 × 10²¹ V/m² where it is small.", "The remaining notes are on the crystal's structure and ground state.", "The crystal lies 73 meV per atom above another structure of this formula, a measured one (COD 1523336) in space group P6_3/mmc."]}, "run_times": {"this_property": ["r²SCAN single point with electric field gradients (3 atoms, 26,364 k-points, spin-polarised): 2.1 min on 4 vCPUs (Intel Xeon).", "r²SCAN single point with electric field gradients on a coarser k-mesh as a check (3 atoms, 10,108 k-points, spin-polarised): 67 s on 4 vCPUs (Intel Xeon).", "r²SCAN single point (3 atoms, 5,888 k-points, spin-polarised): 2.3 min on 4 vCPUs (Intel Xeon).", "Together these used 22 vCPU-minutes."]}}